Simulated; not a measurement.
{"formula": "Nb3PoBr7", "space_group": "P3m1", "property": "refractive index and optical absorption", "method": {"name": "r²SCAN+rVV10 by independent particles, moved to HSE06's gap, without excitons, local fields, phonons or spin–orbit coupling", "program": "dft", "known_error": "In our tests on 54 crystals with direct gaps over 1.2 eV, it missed the refractive index measured below the gap by 3% on average, while Abbe numbers were about a quarter too high, and absorption near the edge was often only half the measured."}, "notes": ["Local fields would lower the index and the absorption most for light polarised perpendicular to its layers. In our tests on four layered semiconductors, that index less the one within the layers was 0.2 to 0.6 too high, so a large birefringence may be half the real one, and a small one many times too small or of the wrong sign. If p, d or f levels of Po form a band edge, spin–orbit coupling mixes them, which can brighten a weak or forbidden transition, though not one that parity forbids.", "The onsets share the error of HSE06's gap. We have no test on such crystals, and in our tests on other compounds of early transition metals HSE06 was usually wider than the measured gap, mostly an edge of absorption, by 0.4 to 1.0 eV.", "The remaining notes are on the crystal's structure and ground state.", "Nearly all the compounds of Po from which the hull is built are copies of like elements' compounds, so a missing competing phase is likelier than usual."], "caution": "Some of these results are doubtful; see the notes after them.", "values": {"refractive_index_at_long_wavelengths": 2.69, "electronic_permittivity": 7.23, "refractive_index_at_589_nm": 2.92, "refractive_index_at_589_nm_by_polarisation": {"across c": 2.76, "along c": 3.21}, "birefringence_at_long_wavelengths": 0.23, "birefringence_at_589_nm": 0.443, "abbe_number": null, "onset_of_direct_absorption_at_1_per_μm_eV": 1.43, "onset_above_band_gap_eV": 0.0, "onset_of_direct_absorption_at_10_per_μm_eV": 1.78, "direct_absorption_at_589_nm_per_μm": 0.0098, "efficiency_of_an_ideal_solar_cell_0.5_μm_thick_by_direct_absorption_percent": 29.7}, "structure": {"cell": {"a": 7.199, "c": 6.854}, "sites": [["Nb", "3d", 0.1366, 0.8634, 0], ["Po", "1a", 0, 0, 0.3213], ["Br", "1b", "1/3", "2/3", 0.7891], ["Br", "3d", 0.5006, 0.4994, 0.2057], ["Br", "3d", 0.8311, 0.1689, 0.7548]], "relaxed_in": "r²SCAN+rVV10", "starting_structure": "a guess, made by putting other elements into another crystal's structure, with its cell estimated from like compounds, by learned potentials and a fit to DFT's volumes"}, "ground_state": {"method": "r²SCAN+rVV10", "program": "dft", "energy_above_hull_meV_per_atom": 11, "magnetic_order": "none"}, "notes_on_the_results": {"notes": ["Every transition is moved up by 0.63 eV, which makes the least direct gap 1.43 eV, as in HSE06. That is also its band gap.", "The transition across r²SCAN+rVV10's least direct gap, at M, is weak: its Kane energy 2|p|²/m is 0.06 eV, as a mean over polarisations (0.10 across c and 0.00 along c). The first transition at that point whose mean Kane energy is 1 eV or more lies 2.13 eV higher.", "The polarisations' onsets lie close together: their spread, from where one reaches 1 per μm to where all do, is 0.03 eV.", "Up to 8 eV, the mean ε₂, smoothed by 0.1 eV, has 6 peaks, of which the lowest in energy and the most prominent are 2.5 at 1.7 eV, 3.4 at 2.4 eV, 8.5 at 3.6 eV and 9.1 at 4.3 eV.", "Light of 589 nm lies above the direct gap, so the index there is the real part of a complex one, which we haven't tested and which can change fast with the wavelength. The mean index rises by 0.0716 from 656 to 486 nm, for an Abbe number of 27.0, which doesn't count, since the crystal absorbs at or near those wavelengths.", "Sunlight (AM1.5G) offers 31.6 mA/cm² above the band gap of 1.43 eV, of which a film 500 nm thick on a mirror, with no reflection at its front, absorbs 28.5. With only the radiative loss of a perfect absorber with that gap, a film's efficiency would be 29.7%.", "Spin–orbit coupling, which is left out, narrows the least direct gap by 0.07 eV, and may move the onsets by as much.", "The remaining notes are on the crystal's structure and ground state.", "The crystal lies 11 meV per atom above another structure of this formula, one built by analogy with a form of Nb₃TeCl₇, in space group P-3m1.", "Spin–orbit coupling narrows the gap in r²SCAN+rVV10 little, if at all. In our tests on such compounds of Pb, Bi or Po, that gap was typically 20 to 30% narrower than HSE06's, which may itself be too wide."]}, "run_times": {"this_property": ["HSE06 single point with band energies (11 atoms, 4×4×4 k-mesh, bands at 3 k-points): 3.2 min on 16 vCPUs (Intel Xeon).", "r²SCAN+rVV10 single point with independent-particle optics, 2 runs (11 atoms, 5×5×5 k-mesh): 48 s (1 k-point for the optics, 33 empty bands) and 8.0 min (70 empty bands, k·p interpolation between the k-points) on 4 vCPUs (AMD EPYC).", "Together these used 86 vCPU-minutes."]}}